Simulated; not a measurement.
{"material": "amorphous SiO₂/largely crystalline HfO₂ with an oxide layer of 75% W and 25% Y", "family": "dipole layers between amorphous silica and largely crystalline hafnia", "design": {"dopant": "Y", "codopant": "W", "share": 75}, "added_cations_1e14_per_cm2": {"W": 5.44, "Y": 1.81}, "method": "Learned potentials made this structure. NEP89 quenched the two films, and PET-MAD relaxed them, and then, with every mass set to 25 u, melted the middle of the stack at 5000 K, held it at 3200 K for 4.5 ps, cooled it to 1400 K in 9 ps and then to 100 K, and relaxed it. r²SCAN at 500 eV (PAW, Γ point, dipole correction) then relaxed it for up to 12 steps, towards 0.12 eV/Å. Atoms tagged 0 stayed where the potentials put them, and those tagged 2 moved as one body. The undoped stacks' and crystalline oxides' values were calculated beforehand in the DFT code, with the same PAW files. A threshold shift is the vacuum step of a blank, which is the same stack with a layer of HfO₂, less this stack's.", "check_against_measurements": "This method missed its check: for six elements, differences between mean shifts were 0.32 V off, where 0.25 was allowed and predicting no change gives 0.44. That supports a large change's direction, and not its size. The other quantities are unchecked. No measured shift was compared for W. Measured with Y alone, in other stacks: −0.14 V for 0.1 nm of its oxide, and −0.22 V for 0.7 nm (Zheng et al., IEEE Transactions on Electron Devices, 2022).", "limits": "There is no silicon channel, gate metal or fixed charge, and the layer was put at the interface by hand. The potentials have no explicit long-range electrostatics. PET-MAD's energies favour large dipoles more than r²SCAN's do, so it probably exaggerates differences between layers. The slab's free faces can set its gap. The melt's height is fixed by an assumed volume for each oxide, which the added thickness mostly repeats.", "note": "This is one small glass. Its step scatters from glass to glass by 0.6 to 1.2 V, depending on the layer, so only the mean of many is a prediction. A state's shares are as the DFT code divides it among the atoms, and another division would give other shares.", "zero_of_the_shifts": "The blank only adds HfO₂ to HfO₂, which should shift nothing, yet its vacuum step lies 0.26 ± 0.05 V from that of the stack with no layer, for an unknown cause. So the zero of these shifts is unsure by about that much, and those from the blank were mostly more negative than the measured ones. This layer's mean shift is negative from the blank and positive from the stack with no layer, so the calculation doesn't show which way it moves a threshold.", "threshold_shift_of_all_cells_V": {"mean": -0.235, "standard_error": 0.076, "cells": 127, "mean_from_the_stack_with_no_layer": 0.027}, "r2SCAN": {"vacuum_step_hafnia_less_silica_eV": -1.994, "slab_gap_eV": 2.924, "highest_filled_state_shares": {"O": 0.95, "Si": 0.0, "Hf": 0.05, "W": 0.0, "Y": 0.0}, "lowest_empty_state_shares": {"O": 0.4, "Si": 0.0, "Hf": 0.08, "W": 0.52, "Y": 0.0}, "threshold_shift_V": 0.377, "largest_force_left_eV_per_angstrom": 0.087, "dopants": {"W": {"effective_coordination_number": 4.51, "oxygen_bond_angstrom": 1.839, "share_of_its_oxygens_on_Si": 0.11, "share_of_its_oxygens_on_Hf": 0.52}, "Y": {"effective_coordination_number": 5.62, "oxygen_bond_angstrom": 2.27, "share_of_its_oxygens_on_Si": 0.0, "share_of_its_oxygens_on_Hf": 0.58}}, "Si_O_Si_bridges": 46, "oxygens_on_one_Si": 4, "O_O_bonds": 0}, "structure_from_the_learned_potentials": {"cell_angstrom": [10.5, 10.5, 30.0], "elements": "O O O O Si O Si O O O O O Si O O Si Si Si O Si Si O O O Si O Si O O Si O O O Si O O O O O Si Si O O Si O O O O O Si Si O O O O O O Si Si O Si O O O Si Si O O Si O O Si O O Hf Hf O O O O O O O O O Hf Hf O Hf O Hf Hf Hf Hf O O Hf O Hf O O O O O O O O Hf Hf O Hf Hf Hf O O O Hf O O O O O O Hf O Hf O O O O O O Hf Hf O O O Hf O O O O Hf Hf O W O O O W O Y O W O O O W O O O O Y O W W O O O O O O O", "tags": "10110000110111101011100100001110110111110001000101110100000011100101001011211212112221121211122221221211121222221122222121121111121221211112221211111111111111111111111111111", "positions_angstrom": [[1.401, 9.437, 12.197], [8.443, 6.073, 7.617], [5.863, 4.308, 11.464], [6.051, 0.459, 11.955], [9.724, 2.888, 8.098], [2.887, 0.908, 7.803], [4.263, 3.494, 6.771], [10.034, 6.24, 5.607], [1.011, 9.728, 9.587], [1.925, 1.422, 12.547], [4.219, 4.968, 6.104], [9.167, 5.984, 10.435], [3.424, 1.802, 9.036], [5.138, 6.562, 10.205], [8.23, 2.97, 11.555], [7.697, 0.242, 5.628], [1.822, 2.654, 11.523], [8.454, 5.959, 5.984], [6.936, 10.055, 18.958], [2.534, 5.386, 11.797], [5.375, 5.861, 11.672], [3.634, 6.554, 7.966], [2.22, 6.694, 5.801], [0.289, 3.156, 11.372], [1.938, 1.7, 6.716], [7.77, 4.581, 5.394], [6.352, 8.117, 5.888], [4.83, 7.526, 5.743], [7.44, 4.435, 9.38], [5.912, 0.668, 10.329], [9.92, 0.792, 11.87], [3.028, 2.708, 6.015], [8.908, 8.809, 8.834], [8.756, 5.319, 9.028], [8.655, 2.882, 6.911], [9.37, 1.941, 9.415], [4.682, 9.16, 13.71], [2.662, 5.618, 10.186], [2.27, 2.224, 10.055], [9.554, 2.167, 11.029], [7.491, 9.409, 8.271], [9.236, 10.458, 5.185], [0.541, 7.594, 7.702], [1.628, 8.784, 10.726], [6.641, 9.567, 5.156], [3.904, 3.24, 8.363], [10.012, 4.357, 8.733], [6.678, 9.967, 9.572], [6.643, 8.289, 7.471], [3.635, 6.772, 9.576], [6.989, 3.495, 10.624], [0.454, 0.422, 14.371], [7.672, 0.173, 7.262], [0.52, 7.614, 10.486], [0.144, 10.117, 7.469], [0.609, 8.67, 5.301], [5.844, 3.1, 6.6], [0.024, 8.908, 8.55], [0.727, 7.261, 6.102], [7.322, 1.73, 5.076], [10.245, 6.614, 11.48], [2.693, 3.829, 12.155], [3.066, 8.187, 10.237], [1.306, 0.767, 5.544], [0.179, 10.134, 5.839], [0.74, 0.332, 12.779], [0.671, 2.4, 7.517], [6.45, 2.138, 9.955], [3.73, 6.478, 6.368], [7.495, 7.1, 5.342], [4.379, 0.78, 9.855], [7.357, 3.101, 5.982], [10.135, 5.423, 21.243], [10.497, 1.947, 21.22], [7.333, 7.128, 24.496], [0.881, 3.774, 20.803], [4.947, 2.212, 16.899], [8.48, 1.879, 24.924], [4.82, 5.258, 21.192], [8.807, 3.63, 23.111], [4.649, 0.709, 18.955], [0.65, 8.594, 17.032], [3.23, 5.375, 24.921], [0.833, 3.626, 22.918], [0.794, 8.878, 24.876], [5.967, 0.036, 20.76], [0.873, 1.506, 16.016], [8.482, 8.877, 24.924], [8.778, 5.488, 19.552], [6.081, 3.631, 22.911], [3.761, 5.195, 19.267], [8.847, 1.977, 19.011], [0.961, 7.276, 20.772], [7.333, 3.629, 24.497], [3.236, 8.882, 24.92], [6.04, 8.88, 24.865], [4.672, 8.881, 23.391], [1.973, 8.903, 20.557], [9.924, 8.879, 23.402], [3.235, 1.879, 24.92], [7.377, 5.269, 20.996], [3.552, 3.629, 23.103], [8.856, 5.807, 17.406], [4.862, 6.885, 19.222], [2.889, 3.716, 17.674], [3.556, 7.129, 23.111], [10.055, 7.231, 19.258], [4.672, 1.881, 23.39], [7.336, 0.127, 24.497], [0.791, 1.88, 24.879], [9.924, 1.88, 23.403], [2.086, 3.627, 24.501], [8.59, 8.902, 19.584], [2.667, 3.243, 20.025], [8.805, 7.132, 23.106], [6.035, 5.38, 24.868], [2.086, 7.129, 24.501], [6.082, 7.127, 22.909], [0.834, 7.132, 22.917], [2.061, 5.64, 20.348], [3.555, 0.132, 23.104], [4.879, 8.897, 21.259], [5.029, 1.838, 21.354], [2.09, 0.128, 24.502], [10.009, 3.721, 19.278], [6.249, 3.488, 20.813], [2.145, 0.957, 19.6], [7.45, 3.93, 18.829], [9.757, 0.159, 19.336], [0.788, 5.383, 24.869], [7.45, 7.12, 19.304], [8.478, 5.382, 24.92], [4.669, 5.378, 23.393], [5.894, 0.264, 17.284], [6.04, 1.882, 24.864], [7.306, 1.764, 17.72], [2.478, 1.265, 17.159], [6.056, 7.126, 20.82], [7.357, 8.921, 21.128], [8.808, 0.129, 23.111], [0.834, 0.128, 22.921], [6.083, 0.128, 22.911], [0.786, 0.002, 20.773], [9.92, 5.382, 23.396], [1.103, 3.413, 15.603], [6.23, 3.464, 17.349], [7.455, 8.887, 13.555], [7.506, 1.856, 20.549], [3.242, 5.292, 15.128], [9.826, 7.519, 16.786], [7.241, 3.744, 15.939], [9.43, 4.235, 15.973], [8.426, 8.508, 17.442], [7.928, 6.825, 13.825], [5.283, 9.012, 16.898], [5.37, 5.067, 17.372], [2.733, 6.191, 17.691], [2.199, 5.009, 16.435], [8.668, 5.231, 14.105], [6.296, 0.469, 15.148], [9.359, 7.655, 15.083], [1.023, 5.863, 12.22], [6.21, 7.224, 17.369], [0.546, 5.868, 16.195], [6.123, 10.05, 13.608], [3.304, 1.983, 18.676], [3.92, 6.014, 12.416], [9.318, 7.325, 12.563], [10.017, 8.889, 21.265], [4.952, 3.344, 19.179], [6.868, 6.889, 15.251], [9.805, 2.074, 17.009], [6.585, 6.522, 12.538]]}, "structure_after_r2SCAN": {"cell_angstrom": [10.5, 10.5, 30.0], "elements": "O O O O Si O Si O O O O O Si O O Si Si Si O Si Si O O O Si O Si O O Si O O O Si O O O O O Si Si O O Si O O O O O Si Si O O O O O O Si Si O Si O O O Si Si O O Si O O Si O O Hf Hf O O O O O O O O O Hf Hf O Hf O Hf Hf Hf Hf O O Hf O Hf O O O O O O O O Hf Hf O Hf Hf Hf O O O Hf O O O O O O Hf O Hf O O O O O O Hf Hf O O O Hf O O O O Hf Hf O W O O O W O Y O W O O O W O O O O Y O W W O O O O O O O", "tags": "10110000110111101011100100001110110111110001000101110100000011100101001011211212112221121211122221221211121222221122222121121111121221211112221211111111111111111111111111111", "positions_angstrom": [[1.337, 9.356, 12.178], [8.443, 6.073, 7.617], [5.757, 4.175, 11.361], [6.029, 0.474, 11.892], [9.724, 2.888, 8.098], [2.887, 0.908, 7.803], [4.263, 3.494, 6.771], [10.034, 6.24, 5.607], [1.029, 9.7, 9.584], [1.77, 1.346, 12.548], [4.219, 4.968, 6.104], [9.121, 5.954, 10.429], [3.392, 1.812, 9.041], [5.092, 6.478, 10.143], [8.148, 2.901, 11.51], [7.697, 0.242, 5.628], [1.733, 2.592, 11.53], [8.454, 5.959, 5.984], [6.31, 9.792, 18.751], [2.492, 5.313, 11.795], [5.318, 5.738, 11.574], [3.634, 6.554, 7.966], [2.22, 6.694, 5.801], [0.204, 3.1, 11.373], [1.938, 1.7, 6.716], [7.77, 4.581, 5.394], [6.352, 8.117, 5.888], [4.83, 7.526, 5.743], [7.423, 4.406, 9.343], [5.88, 0.651, 10.265], [9.817, 0.704, 11.759], [3.028, 2.708, 6.015], [8.907, 8.822, 8.845], [8.738, 5.302, 9.014], [8.655, 2.882, 6.911], [9.338, 1.922, 9.374], [4.511, 8.982, 13.313], [2.624, 5.545, 10.178], [2.228, 2.205, 10.063], [9.48, 2.116, 10.985], [7.491, 9.409, 8.271], [9.236, 10.458, 5.185], [0.541, 7.594, 7.702], [1.6, 8.719, 10.712], [6.641, 9.567, 5.156], [3.904, 3.24, 8.363], [10.012, 4.357, 8.733], [6.631, 9.924, 9.554], [6.643, 8.289, 7.471], [3.584, 6.71, 9.564], [6.94, 3.429, 10.539], [0.164, 0.222, 14.25], [7.672, 0.173, 7.262], [0.469, 7.579, 10.457], [0.144, 10.117, 7.469], [0.609, 8.67, 5.301], [5.844, 3.1, 6.6], [0.024, 8.908, 8.55], [0.727, 7.261, 6.102], [7.322, 1.73, 5.076], [10.209, 6.571, 11.46], [2.608, 3.756, 12.171], [3.035, 8.114, 10.249], [1.306, 0.767, 5.544], [0.179, 10.134, 5.839], [0.599, 0.225, 12.693], [0.671, 2.4, 7.517], [6.452, 2.081, 9.814], [3.73, 6.478, 6.368], [7.495, 7.1, 5.342], [4.334, 0.783, 9.866], [7.357, 3.101, 5.982], [9.462, 5.18, 21.009], [9.794, 1.725, 20.932], [6.612, 6.888, 24.249], [0.227, 3.557, 20.564], [4.394, 1.952, 16.619], [7.76, 1.638, 24.677], [4.121, 5.038, 20.962], [8.086, 3.389, 22.864], [4.064, 0.459, 18.735], [0.182, 8.363, 17.11], [2.509, 5.134, 24.675], [0.112, 3.385, 22.672], [0.073, 8.637, 24.63], [5.288, -0.216, 20.522], [0.331, 1.292, 15.905], [7.761, 8.636, 24.678], [8.11, 5.239, 19.318], [5.36, 3.39, 22.665], [3.126, 4.973, 19.054], [8.261, 1.743, 18.837], [0.299, 7.037, 20.554], [6.612, 3.388, 24.251], [2.515, 8.641, 24.674], [5.319, 8.639, 24.619], [3.951, 8.64, 23.144], [1.305, 8.654, 20.349], [9.203, 8.638, 23.155], [2.514, 1.638, 24.673], [6.697, 5.022, 20.769], [2.831, 3.388, 22.856], [8.177, 5.599, 17.215], [4.304, 6.597, 18.944], [2.317, 3.503, 17.499], [2.836, 6.888, 22.864], [9.44, 6.957, 19.014], [3.951, 1.64, 23.144], [6.615, -0.114, 24.251], [0.07, 1.639, 24.632], [9.203, 1.639, 23.156], [1.365, 3.386, 24.254], [7.933, 8.674, 19.386], [2.054, 3.051, 19.854], [8.084, 6.891, 22.859], [5.315, 5.139, 24.621], [1.365, 6.888, 24.255], [5.362, 6.886, 22.663], [0.114, 6.891, 22.67], [1.387, 5.42, 20.066], [2.835, -0.109, 22.857], [4.187, 8.654, 21.006], [4.322, 1.6, 21.093], [1.369, -0.113, 24.256], [9.412, 3.512, 19.012], [5.606, 3.227, 20.581], [1.61, 0.727, 19.544], [6.844, 3.666, 18.615], [9.141, -0.094, 19.108], [0.067, 5.142, 24.623], [6.848, 6.896, 19.113], [7.757, 5.141, 24.674], [3.948, 5.137, 23.146], [5.326, 0.001, 17.049], [5.319, 1.641, 24.618], [6.71, 1.498, 17.56], [1.894, 1.056, 17.081], [5.401, 6.894, 20.577], [6.681, 8.683, 20.929], [8.088, -0.112, 22.865], [0.113, -0.113, 22.675], [5.362, -0.113, 22.664], [0.137, -0.24, 20.543], [9.199, 5.141, 23.15], [0.548, 3.184, 15.474], [5.671, 3.186, 17.075], [7.3, 8.784, 13.423], [6.854, 1.615, 20.354], [2.579, 5.082, 14.836], [9.376, 7.299, 16.774], [6.728, 3.406, 15.686], [8.877, 3.991, 15.861], [7.908, 8.298, 17.264], [7.797, 6.716, 13.708], [4.792, 8.736, 16.619], [4.856, 4.798, 17.045], [2.267, 5.994, 17.417], [1.662, 4.782, 16.235], [8.45, 5.081, 13.98], [5.935, 0.263, 15.011], [9.093, 7.533, 15.031], [0.99, 5.83, 12.196], [5.732, 6.939, 17.084], [-0.028, 5.603, 16.232], [5.932, 9.904, 13.427], [2.733, 1.752, 18.573], [3.906, 5.906, 12.386], [9.276, 7.251, 12.562], [9.343, 8.636, 21.029], [4.343, 3.111, 18.933], [6.592, 6.739, 15.019], [9.223, 1.812, 16.863], [6.578, 6.407, 12.332]]}, "run_times": ["melt and quench of 2 cells with the learned potential PET-MAD, 64 runs (173 atoms): 2,105 to 6,368 s each on 4 vCPUs (AMD EPYC, Intel Xeon).", "r²SCAN relaxation, 128 runs (173 atoms): 142 to 796 s each on 16 vCPUs (AMD EPYC, Intel Xeon).", "HSE06 single point, 4 runs (173 atoms): 520 to 941 s each on 16 vCPUs (AMD EPYC, Intel Xeon)."]}